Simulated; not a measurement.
{"series": "Al0.75Sc0.25N with 3n Be on cation sites and n anion vacancies, in a cell of 48 formula units, stress-free", "what_changes": "the number n", "about": "These values are gathered from the members' own records, and the series may have further members that aren't given here. A pair of members is compared in the methods that have both. The methods disagree on it if two put it in opposite orders, each by more than any stated margin, and it's otherwise too close to tell if one is within that margin. Signs are counted likewise. A percentage is null where the mean size is within the margin. Agreement between methods doesn't show that they're right.", "quantities": [{"quantity": "the rock salt phase's energy over the wurtzite phase's, in meV per formula unit", "methods_and_checks": ["DFT, from structures that the learned potential PET-MAD proposed. Each semilocal functional has its own relaxations, and any other method is a single point on those of r²SCAN+rVV10. Rock salt's cations are always quasi-random. The nearest checks against measurements follow, for r²SCAN+rVV10. The dopant's share past which rock salt is lower than wurtzite, against where it first appears in films: 33% off on 4 values (mark 25%). This missed our marks. It's 49% against 35 to 40% in AlScN, 37% against 58% in ZnMgO, and 19% against 30% in AlCrN."], "members": [{"member": "n = 0 (Al36Sc12N48)", "r²SCAN+rVV10": 157.7, "r²SCAN": 202.4, "PBEsol": 74.5, "LDA": 53.4, "HSE06": 160.3}, {"member": "n = 1 (Al33Sc12Be3N47)", "r²SCAN+rVV10": 158.0, "r²SCAN": 200.4, "PBEsol": 78.3, "LDA": 57.3, "HSE06": 163.3}, {"member": "n = 2 (Al30Sc12Be6N46)", "note": "The wurtzite phase isn't kept in r²SCAN.", "r²SCAN+rVV10": 123.8, "PBEsol": 55.2, "LDA": 35.8, "HSE06": 129.6}, {"member": "n = 3 (Al27Sc12Be9N45)", "r²SCAN+rVV10": 115.9, "r²SCAN": 150.7, "PBEsol": 48.7, "LDA": 31.3, "HSE06": 123.1}], "agreement": {"margin": 2.0, "all methods": {"on_each_member's_sign": {"agree": 4, "disagree": 0}, "on_each_pair's_order": {"agree": 5, "disagree": 0, "too_close_to_tell": 1}}, "PBEsol against r²SCAN+rVV10": {"on_each_member's_sign": {"agree": 4, "disagree": 0}, "on_each_pair's_order": {"agree": 5, "disagree": 0, "too_close_to_tell": 1}, "mean_difference": -74.7, "mean_absolute_difference_as_percent_of_the_mean_size": 53.8, "mean_absolute_difference_in_changes_between_members_as_percent_of_their_mean_size": 36.9}, "LDA against r²SCAN+rVV10": {"on_each_member's_sign": {"agree": 4, "disagree": 0}, "on_each_pair's_order": {"agree": 5, "disagree": 0, "too_close_to_tell": 1}, "mean_difference": -94.4, "mean_absolute_difference_as_percent_of_the_mean_size": 68.0, "mean_absolute_difference_in_changes_between_members_as_percent_of_their_mean_size": 44.8}, "HSE06 against r²SCAN+rVV10": {"on_each_member's_sign": {"agree": 4, "disagree": 0}, "on_each_pair's_order": {"agree": 5, "disagree": 0, "too_close_to_tell": 1}, "mean_difference": 5.23, "mean_absolute_difference_as_percent_of_the_mean_size": 3.8, "mean_absolute_difference_in_changes_between_members_as_percent_of_their_mean_size": 8.9}, "r²SCAN against r²SCAN+rVV10": {"on_each_member's_sign": {"agree": 3, "disagree": 0}, "on_each_pair's_order": {"agree": 2, "disagree": 0, "too_close_to_tell": 1}, "mean_difference": 40.6, "mean_absolute_difference_as_percent_of_the_mean_size": 28.2, "mean_absolute_difference_in_changes_between_members_as_percent_of_their_mean_size": 23.5}}}, {"quantity": "the wurtzite phase's gap, in eV", "methods_and_checks": ["DFT, from structures that the learned potential PET-MAD proposed. Each semilocal functional has its own relaxations, and any other method is a single point on those of r²SCAN+rVV10. The gap counts a defect's level. The nearest checks against measurements follow. The HSE06 gap, against AlScN, AlBN, AlYN and ZnMgO films: 12% off on 13 values (mark 10%); the changes are 39% off; 7 of 8 go the right way. This missed our marks."], "members": [{"member": "n = 0 (Al36Sc12N48)", "r²SCAN+rVV10": 3.93, "r²SCAN": 3.97, "PBEsol": 3.43, "LDA": 3.4, "HSE06": 4.81}, {"member": "n = 1 (Al33Sc12Be3N47)", "r²SCAN+rVV10": 2.55, "r²SCAN": 2.67, "PBEsol": 2.16, "LDA": 2.16, "HSE06": 3.36}, {"member": "n = 2 (Al30Sc12Be6N46)", "note": "The wurtzite phase isn't kept in r²SCAN.", "r²SCAN+rVV10": 2.49, "PBEsol": 2.18, "LDA": 2.16, "HSE06": 3.33}, {"member": "n = 3 (Al27Sc12Be9N45)", "r²SCAN+rVV10": 2.33, "r²SCAN": 2.43, "PBEsol": 2.0, "LDA": 1.98, "HSE06": 3.13}], "agreement": {"margin": 0.03, "all methods": {"on_each_member's_sign": {"agree": 4, "disagree": 0}, "on_each_pair's_order": {"agree": 5, "disagree": 0, "too_close_to_tell": 1}}, "PBEsol against r²SCAN+rVV10": {"on_each_member's_sign": {"agree": 4, "disagree": 0}, "on_each_pair's_order": {"agree": 5, "disagree": 0, "too_close_to_tell": 1}, "mean_difference": -0.382, "mean_absolute_difference_as_percent_of_the_mean_size": 13.5, "mean_absolute_difference_in_changes_between_members_as_percent_of_their_mean_size": 13.0}, "LDA against r²SCAN+rVV10": {"on_each_member's_sign": {"agree": 4, "disagree": 0}, "on_each_pair's_order": {"agree": 5, "disagree": 0, "too_close_to_tell": 1}, "mean_difference": -0.4, "mean_absolute_difference_as_percent_of_the_mean_size": 14.2, "mean_absolute_difference_in_changes_between_members_as_percent_of_their_mean_size": 13.2}, "HSE06 against r²SCAN+rVV10": {"on_each_member's_sign": {"agree": 4, "disagree": 0}, "on_each_pair's_order": {"agree": 5, "disagree": 0, "too_close_to_tell": 1}, "mean_difference": 0.832, "mean_absolute_difference_as_percent_of_the_mean_size": 29.5, "mean_absolute_difference_in_changes_between_members_as_percent_of_their_mean_size": 5.6}, "r²SCAN against r²SCAN+rVV10": {"on_each_member's_sign": {"agree": 3, "disagree": 0}, "on_each_pair's_order": {"agree": 3, "disagree": 0}, "mean_difference": 0.0867, "mean_absolute_difference_as_percent_of_the_mean_size": 3.0, "mean_absolute_difference_in_changes_between_members_as_percent_of_their_mean_size": 5.0}}}, {"quantity": "the barrier to uniform reversal by the layered hexagonal structure, in meV per formula unit", "methods_and_checks": ["DFT, from structures that the learned potential PET-MAD proposed. Each semilocal functional has its own relaxations, and any other method is a single point on those of r²SCAN+rVV10. A barrier is its top over the starting state, so it leaves out the larger climb from any lower structure on the way. Barriers have no measured values. The nearest checks against measurements follow, for r²SCAN+rVV10. The steepest slope of a uniform reversal's energy against its polarisation, in stress-free cells, against alloy films' coercive fields: 4.0 times as large on 9 values (mark 50%). This missed our marks. In clamped AlScN it's 6 times. Films switch by nuclei and moving walls. That slope's relative changes, against those of coercive fields: the changes are 39% off; 12 of 14 go the right way. This met our marks."], "members": [{"member": "n = 0 (Al36Sc12N48)", "r²SCAN+rVV10": 117.4, "r²SCAN": 126.8, "PBEsol": 85.4, "LDA": 79.8, "HSE06": 115.3}, {"member": "n = 1 (Al33Sc12Be3N47)", "note": "No value, as the reversed state had 1 of its 24 columns turn back."}, {"member": "n = 2 (Al30Sc12Be6N46)", "note": "No value, as the reversed state had 3 of its 24 columns turn back."}, {"member": "n = 3 (Al27Sc12Be9N45)", "r²SCAN+rVV10": 90.9, "r²SCAN": 100.9, "PBEsol": 62.1, "LDA": 56.2, "HSE06": 95.5}], "agreement": {"margin": 2.0, "all methods": {"on_each_member's_sign": {"agree": 2, "disagree": 0}, "on_each_pair's_order": {"agree": 1, "disagree": 0}}, "r²SCAN against r²SCAN+rVV10": {"on_each_member's_sign": {"agree": 2, "disagree": 0}, "on_each_pair's_order": {"agree": 1, "disagree": 0}, "mean_difference": 9.7, "mean_absolute_difference_as_percent_of_the_mean_size": 9.3, "mean_absolute_difference_in_changes_between_members_as_percent_of_their_mean_size": 2.3}, "PBEsol against r²SCAN+rVV10": {"on_each_member's_sign": {"agree": 2, "disagree": 0}, "on_each_pair's_order": {"agree": 1, "disagree": 0}, "mean_difference": -30.4, "mean_absolute_difference_as_percent_of_the_mean_size": 29.2, "mean_absolute_difference_in_changes_between_members_as_percent_of_their_mean_size": 12.1}, "LDA against r²SCAN+rVV10": {"on_each_member's_sign": {"agree": 2, "disagree": 0}, "on_each_pair's_order": {"agree": 1, "disagree": 0}, "mean_difference": -36.2, "mean_absolute_difference_as_percent_of_the_mean_size": 34.7, "mean_absolute_difference_in_changes_between_members_as_percent_of_their_mean_size": 10.9}, "HSE06 against r²SCAN+rVV10": {"on_each_member's_sign": {"agree": 2, "disagree": 0}, "on_each_pair's_order": {"agree": 1, "disagree": 0}, "mean_difference": 1.25, "mean_absolute_difference_as_percent_of_the_mean_size": 3.2, "mean_absolute_difference_in_changes_between_members_as_percent_of_their_mean_size": 25.3}}}, {"quantity": "the barrier on the lowest free path found, in meV per formula unit", "methods_and_checks": ["DFT, from structures that the learned potential PET-MAD proposed. Each semilocal functional has its own relaxations, and any other method is a single point on those of r²SCAN+rVV10. A barrier is its top over the starting state, so it leaves out the larger climb from any lower structure on the way. On a free path the rows of atoms needn't reverse in step, so its barrier depends on the cell's size. The main method is r²SCAN+rVV10. The other methods have only the saddle that is highest in the main one. Barriers have no measured values. The nearest checks against measurements follow, for r²SCAN+rVV10. The steepest slope of a uniform reversal's energy against its polarisation, in stress-free cells, against alloy films' coercive fields: 4.0 times as large on 9 values (mark 50%). This missed our marks. In clamped AlScN it's 6 times. Films switch by nuclei and moving walls. That slope's relative changes, against those of coercive fields: the changes are 39% off; 12 of 14 go the right way. This met our marks."], "members": [{"member": "n = 0 (Al36Sc12N48)", "r²SCAN+rVV10": 75.2, "r²SCAN": 73.2, "PBEsol": 71.4, "LDA": 73.4, "HSE06": 72.3}, {"member": "n = 1 (Al33Sc12Be3N47)", "note": "No value, for a reason that its own record gives."}, {"member": "n = 2 (Al30Sc12Be6N46)", "note": "No value, for a reason that its own record gives."}, {"member": "n = 3 (Al27Sc12Be9N45)", "r²SCAN+rVV10": 36.9, "r²SCAN": 35.6, "PBEsol": 36.0, "LDA": 32.1, "HSE06": 37.7}], "agreement": {"margin": 2.0, "all methods": {"on_each_member's_sign": {"agree": 2, "disagree": 0}, "on_each_pair's_order": {"agree": 1, "disagree": 0}}, "r²SCAN against r²SCAN+rVV10": {"on_each_member's_sign": {"agree": 2, "disagree": 0}, "on_each_pair's_order": {"agree": 1, "disagree": 0}, "mean_difference": -1.65, "mean_absolute_difference_as_percent_of_the_mean_size": 2.9, "mean_absolute_difference_in_changes_between_members_as_percent_of_their_mean_size": 1.8}, "PBEsol against r²SCAN+rVV10": {"on_each_member's_sign": {"agree": 2, "disagree": 0}, "on_each_pair's_order": {"agree": 1, "disagree": 0}, "mean_difference": -2.35, "mean_absolute_difference_as_percent_of_the_mean_size": 4.2, "mean_absolute_difference_in_changes_between_members_as_percent_of_their_mean_size": 7.6}, "LDA against r²SCAN+rVV10": {"on_each_member's_sign": {"agree": 2, "disagree": 0}, "on_each_pair's_order": {"agree": 1, "disagree": 0}, "mean_difference": -3.3, "mean_absolute_difference_as_percent_of_the_mean_size": 5.9, "mean_absolute_difference_in_changes_between_members_as_percent_of_their_mean_size": 7.8}, "HSE06 against r²SCAN+rVV10": {"on_each_member's_sign": {"agree": 2, "disagree": 0}, "on_each_pair's_order": {"agree": 1, "disagree": 0}, "mean_difference": -1.05, "mean_absolute_difference_as_percent_of_the_mean_size": 3.3, "mean_absolute_difference_in_changes_between_members_as_percent_of_their_mean_size": 9.7}}}, {"quantity": "the polarisation that reverses by the layered hexagonal structure, in μC/cm²", "methods_and_checks": ["DFT, from structures that the learned potential PET-MAD proposed. Each semilocal functional has its own relaxations, and any other method is a single point on those of r²SCAN+rVV10. The nearest checks against measurements follow, for r²SCAN+rVV10. The polarisation, against the remanent one of AlScN, AlBN, AlYN, AlGdN, GaScN and ZnMgO films: 7% off on 15 values (mark 10%); the changes are 37% off; 6 of 6 go the right way. This met our marks."], "members": [{"member": "n = 0 (Al36Sc12N48)", "r²SCAN+rVV10": 116.9, "r²SCAN": 117.3, "PBEsol": 115.6, "LDA": 116.6}, {"member": "n = 1 (Al33Sc12Be3N47)", "note": "No value, as the reversed state had 1 of its 24 columns turn back."}, {"member": "n = 2 (Al30Sc12Be6N46)", "note": "No value, as the reversed state had 3 of its 24 columns turn back."}, {"member": "n = 3 (Al27Sc12Be9N45)", "r²SCAN+rVV10": 91.0, "r²SCAN": 91.9, "PBEsol": 88.6, "LDA": 88.3}], "agreement": {"margin": 0.3, "all methods": {"on_each_member's_sign": {"agree": 2, "disagree": 0}, "on_each_pair's_order": {"agree": 1, "disagree": 0}}, "r²SCAN against r²SCAN+rVV10": {"on_each_member's_sign": {"agree": 2, "disagree": 0}, "on_each_pair's_order": {"agree": 1, "disagree": 0}, "mean_difference": 0.65, "mean_absolute_difference_as_percent_of_the_mean_size": 0.6, "mean_absolute_difference_in_changes_between_members_as_percent_of_their_mean_size": 1.9}, "PBEsol against r²SCAN+rVV10": {"on_each_member's_sign": {"agree": 2, "disagree": 0}, "on_each_pair's_order": {"agree": 1, "disagree": 0}, "mean_difference": -1.85, "mean_absolute_difference_as_percent_of_the_mean_size": 1.8, "mean_absolute_difference_in_changes_between_members_as_percent_of_their_mean_size": 4.2}, "LDA against r²SCAN+rVV10": {"on_each_member's_sign": {"agree": 2, "disagree": 0}, "on_each_pair's_order": {"agree": 1, "disagree": 0}, "mean_difference": -1.5, "mean_absolute_difference_as_percent_of_the_mean_size": 1.4, "mean_absolute_difference_in_changes_between_members_as_percent_of_their_mean_size": 9.3}}}]}